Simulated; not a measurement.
{"formula": "FrPd2S3", "space_group": "R-3m", "property": "refractive index and optical absorption", "method": {"name": "r²SCAN+rVV10 by independent particles, moved to HSE06's gap, without excitons, local fields, phonons or spin–orbit coupling", "program": "dft", "known_error": "In our tests on 54 crystals with direct gaps over 1.2 eV, it missed the refractive index measured below the gap by 3% on average, while Abbe numbers were about a quarter too high, and absorption near the edge was often only half the measured."}, "notes": ["The onsets share the error of HSE06's gap. In our tests on nine compounds of Pd, Pt or Ir without moments, none an oxide, fluoride or chloride, HSE06 missed the measured gap by 0.3 eV on average, either way.", "Coordinates of k are in the reciprocal axes of the conventional cell.", "The remaining notes are on the crystal's structure and ground state.", "Nearly all the compounds of Fr from which the hull is built are copies of like elements' compounds, so a missing competing phase is likelier than usual.", "The gap in r²SCAN+rVV10 is typically 20 to 30% too narrow, by our tests."], "caution": "Some of these results are doubtful; see the notes after them.", "structure": {"cell": {"a": 6.993, "c": 21.618}, "sites": [["Fr", "6c", 0, 0, 0.1956], ["Pd", "3a", 0, 0, 0], ["Pd", "9e", 0.5, 0, 0], ["S", "18h", 0.1631, 0.8369, 0.6101]], "relaxed_in": "r²SCAN+rVV10", "starting_structure": "a guess, made by putting other elements into another crystal's structure, with its cell estimated from like compounds, by learned potentials and a fit to DFT's volumes"}, "values": {"refractive_index_at_long_wavelengths": 2.87, "electronic_permittivity": 8.22, "refractive_index_at_589_nm": 4.03, "refractive_index_at_589_nm_by_polarisation": {"across c": 4.51, "along c": 2.86}, "birefringence_at_long_wavelengths": 0.581, "birefringence_at_589_nm": 1.651, "abbe_number": null, "onset_of_direct_absorption_at_1_per_μm_eV": 1.85, "onset_above_band_gap_eV": 0.04, "onset_of_direct_absorption_at_10_per_μm_eV": 2.03, "direct_absorption_at_589_nm_per_μm": 19, "efficiency_of_an_ideal_solar_cell_0.5_μm_thick_by_direct_absorption_percent": 25.3}, "ground_state": {"method": "r²SCAN+rVV10", "program": "dft", "energy_above_hull_meV_per_atom": 4, "magnetic_order": "none"}, "notes_on_the_results": {"notes": ["Every transition is moved up by 0.65 eV, which makes the least direct gap 1.83 eV, as in HSE06. That is also its band gap, to within 0.02 eV.", "The transition across r²SCAN+rVV10's least direct gap, at the zone-boundary point k = (0, 0.5, 1), is weak: its Kane energy 2|p|²/m is 0.23 eV, as a mean over polarisations (0.34 across c and 0.00 along c). The first transition at that point whose mean Kane energy is 1 eV or more lies 0.25 eV higher.", "The polarisations' onsets lie close together: their spread, from where one reaches 1 per μm to where all do, is 0.03 eV.", "Up to 9 eV, the mean ε₂, smoothed by 0.1 eV, has peaks of 8.5 at 2.2 eV, 12 at 3.0 eV, 4.4 at 5.2 eV and 5.8 at 6.2 eV.", "Light of 589 nm lies above the direct gap, so the index there is the real part of a complex one, which we haven't tested and which can change fast with the wavelength. The mean index doesn't rise from 656 nm to 486, where it is 3.68 and 3.28, so it has no Abbe number.", "Sunlight (AM1.5G) offers 19.4 mA/cm² above the band gap of 1.81 eV, of which a film 500 nm thick on a mirror, with no reflection at its front, absorbs 18.2. With only the radiative loss of a perfect absorber with that gap, a film's efficiency would be 25.3%.", "Spin–orbit coupling, which is left out, narrows the least direct gap by 0.05 eV, and may move the onsets by as much."]}, "run_times": {"this_property": ["HSE06 single point with band energies (12 atoms, 4×4×4 k-mesh, bands at 1 k-point): 25 s on 32 vCPUs (Intel Xeon).", "r²SCAN+rVV10 single point with independent-particle optics, 2 runs (12 atoms, 4×4×4 k-mesh): 83 s (1 k-point for the optics, 39 empty bands) and 24 min (76 empty bands, k·p interpolation between the k-points) on 4 vCPUs (Intel Xeon).", "Together these used 1.9 vCPU-hours."]}}